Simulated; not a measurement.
{"film": "amorphous In–Ga–Zn oxide (In:Ga:Zn = 2:3:1)", "defect": "one added H", "method": "Plane-wave PAW DFT in VASP 6.6.1, with the potentials In_d, Ga_d_GW, Zn, O and H, at 450 eV, in a periodic amorphous cell of about 72 metal atoms, made self-consistent at the one k-point (¼, ¼, ¼). Each run begins with a rough one in PBEsol, which in a charged cell gives a BRMIX warning, as it starts from neutral atoms. Every run is a single point at a structure that r²SCAN relaxed in our DFT code, in a cell that a learned potential had quenched. A defect's structure is a minimum from a search about one site. It needn't be the lowest there, nor its charge the stable one. The cell has one defect for about 100 O, and a uniform background cancels any charge. Its O are matched to the perfect film's by the least movement, which also names any vacant site, and a distance from the defect is from the nearest of that site and its H. r²SCAN and LAK are meta-GGAs, and HSE06 is a screened hybrid. A shift is a core electron's binding energy, as XPS sees it, less its element's mean in the perfect cell. An initial-state shift has no hole, and is that of the depth of r²SCAN's 1s level, for the metals too. A shift with the hole comes from the cost in total energy of taking an electron from one atom's O 1s, In 3d, Ga 2p or Zn 2p shell and out of the cell, while the valence electrons relax, without spin, and the atoms and the other core electrons are held. That cost less the 1s level's depth is set against its mean over eight O, or two atoms of that metal, drawn at random from the perfect cell, and the difference is added to the initial-state shift. A defect's cell is aligned with the perfect one on the levels of the half of the atoms that lie furthest from the defect. The atoms described are any hydroxyl's O, the nearest metal to any H on metal and, where electrons are trapped, the nearby metal or pair of metals whose spheres gain most s electrons in r²SCAN. Beside an H, those must also match the metals that hold the electrons in our DFT code. If that leaves no O or no metal, the most changed one is added, which is that within 4 Å whose 1s level the defect moves most, up or down. In, Ga and Zn count as bonded to O within 2.65, 2.35 and 2.5 Å, and to H within 2.45, 2.2 and 2.25, and H to O within 1.3.", "film's_making": "The film is modelled by 8 cubic, periodic and stoichiometric cells of 174 atoms, with no surface and no hydrogen of their own. A learned potential cooled each from a melt, at 10 K/ps from 1,900 to 700 K, at no pressure. r²SCAN relaxed the cells to zero pressure, though a cube keeps a shear stress of about 1 GPa, and aged them: it put a vacancy (neutral, and +2) or a proton at each O, or a hydride beside each metal atom, relaxed, undid that and relaxed again, and kept any form that was over 0.04 eV lower with no O–O or metal–metal bond. A wider search can still find lower ones. A sputtered or ALD film isn't made so, and its structure may differ.", "known_errors": "An initial-state shift can have the wrong sign beside a defect: in our first 450 or so defects, r²SCAN's hole added 0.4 to 1.0 eV at a hydroxyl, and took 0.3 to 1.0 eV from a metal with trapped electrons, 0.2 ± 0.1 from a hydride's metal and 0.1 ± 0.2 from an O beside a vacancy. Beside a charged defect that was alone, with no free carriers, the shifts would be roughly 0.2 eV higher for each positive charge and lower for each negative one, which can be 100% of them, and that isn't added. The few drawn atoms leave the zero of the shifts with a hole unsure by about 0.04 eV, or 8% of a shift of 0.5 eV. In five defects' cells, a cutoff of 600 eV or four k-points moved r²SCAN's shifts by at most 0.01 eV, or 2% of their mean size. Between gases, such shifts were within about 5% of those of PySCF with all electrons, though each metal had only two or three gases. No larger cell was tried, and no second code has repeated a film.", "lab_check": "Against hydroxyls' measured O 1s shifts in eight crystalline hydroxides and oxyhydroxides, r²SCAN's were 14% (0.16 eV) off on average, mostly too small, which passes our bar of 25%. LAK's and HSE06's were 12% off. In amorphous InGaZnO₄, ZnGa₂O₄ and ZnAl₂O₄, seven separations of O 1s from a metal's line, less the same in that metal's own oxide, were 92% (0.23 eV) off in r²SCAN, which misses that bar, though the sources themselves scatter by 0.1 to 0.3 eV. The shifts of metal–metal bonds in GaSe and InSe had the right sign and were 33% too small, but are too few for a test. No shift at a vacancy or a hydride was checked.", "series": "XPS shifts: added H atoms in amorphous In–Ga–Zn oxide (In:Ga:Zn = 2:3:1)", "cell": {"name": "cell 5, site 104", "atoms_with_no_defect": "In24 Ga36 Zn12 O102", "side_Å": 12.95, "film's_density_g/cm³": 5.81}, "charge": "−1", "hydrogen_is": "a hydroxyl", "atoms_within_4_Å_of_the_defect_or_described_below,_by_their_numbers_in_this_cell,_xyz_in_Å": "H 174: 0.00 0.00 0.00; O 138: -0.56 0.38 0.69; O 132: 0.53 -1.91 -0.05; Zn 65: -1.71 1.43 -0.49; O 96: -0.07 -0.36 -2.36; Zn 71: 1.05 0.95 1.97; O 121: 2.39 0.66 0.47; Ga 32: -0.26 -1.95 1.62; Ga 48: -0.44 -2.01 -1.61; Zn 63: 2.38 -1.17 -0.16; O 152: -0.16 2.37 -1.38; O 137: 0.61 -0.81 2.85; Zn 61: 0.93 1.47 -2.72; O 129: 0.68 2.96 1.65; O 104: -2.23 -2.31 -1.36; Ga 41: 0.70 3.44 -0.12; O 141: -2.86 0.75 -1.92; In 5: -3.24 -0.72 1.29; O 170: -1.99 -2.28 1.98; O 127: -2.47 2.89 0.70; In 7: -1.54 0.33 -3.65; Ga 47: -3.00 1.78 2.06", "about_this_form": ["Its H is bonded as at charge +1, and metals nearby trap the two further electrons. Except in Ga-rich films with no In, such forms nearly always lie over their site's form at +1 in HSE06, even with the Fermi level at the conduction edge."], "atoms": [{"line": "O 1s of atom 138", "is": "a hydroxyl's O", "neighbours_(and_how_many_O_each_metal_has)": "Zn at 1.96 Å (4 O), Zn at 2.13 Å (5 O); H at 0.970 Å", "from_the_defect_Å": 0.97, "in_the_perfect_film": "Ga at 1.89 Å (4 O), Zn at 1.89 Å (4 O), In at 2.07 Å (5 O)", "moved_from_there_Å": 1.66, "initial-state_shift_in_r²SCAN_eV": -0.15, "of_which_the_change_from_the_perfect_film_eV": 0.27, "shift_with_the_hole_eV": {"r²SCAN": 0.32, "LAK": 0.4, "HSE06": 0.26}}, {"line": "In 3d of atom 5", "is": "a metal with a share of the trapped electrons", "neighbours": "O at 2.11, 2.18 and 2.21 Å; nearest metal Ga at 2.63 Å", "from_the_defect_Å": 3.56, "in_the_perfect_film": "O at 2.05, 2.07, 2.11, 2.14 and 2.41 Å; nearest metal Ga at 3.16 Å", "moved_from_there_Å": 0.83, "s_electrons_gained_in_r²SCAN": 0.21, "initial-state_shift_in_r²SCAN_eV": 0.17, "of_which_the_change_from_the_perfect_film_eV": 0.24, "shift_with_the_hole_eV": {"r²SCAN": -0.3, "LAK": -0.32, "HSE06": -0.32}}, {"line": "Ga 2p of atom 47", "is": "a metal with a share of the trapped electrons", "neighbours": "O at 1.84, 1.88 and 1.89 Å; nearest metal In at 2.63 Å", "from_the_defect_Å": 4.05, "in_the_perfect_film": "O at 1.81, 1.88, 1.89 and 1.89 Å; nearest metal In at 2.91 Å", "moved_from_there_Å": 0.4, "s_electrons_gained_in_r²SCAN": 0.07, "initial-state_shift_in_r²SCAN_eV": 0.01, "of_which_the_change_from_the_perfect_film_eV": 0.51, "shift_with_the_hole_eV": {"r²SCAN": -0.53, "LAK": -0.62, "HSE06": -0.56}}], "other_atoms_within_4_Å": {"columns": "the atom (and its neighbours), its distance from the defect in Å, its initial-state shift in r²SCAN, and the change in that from the perfect film, in eV", "rows": ["O 132 (Ga2Zn) 1.99 -0.18 -0.19", "Zn 65 (4 O) 2.28 -0.07 0.07", "O 96 (InGaZn, was InGaZn2) 2.39 -0.43 -0.29", "Zn 71 (5 O, was 4 O) 2.42 -0.29 -0.38", "O 121 (GaZn2) 2.52 -0.22 -0.13", "Ga 32 (4 O) 2.55 -0.14 -0.03", "Ga 48 (4 O) 2.61 -0.49 -0.29", "Zn 63 (4 O) 2.65 0.00 0.00", "O 152 (InGaZn2) 2.75 0.19 -0.10", "O 137 (GaZn3) 3.02 0.08 -0.35", "Zn 61 (5 O) 3.23 0.11 -0.02", "O 129 (Ga2Zn) 3.46 0.17 -0.11", "O 104 (InGa2, was In2Ga2) 3.48 -0.32 -0.56", "Ga 41 (4 O) 3.51 -0.17 -0.02", "O 141 (In3Zn) 3.53 -0.07 0.28", "O 170 (In2Ga) 3.62 -0.21 -0.03", "O 127 (Ga2Zn, was Ga2) 3.86 0.16 0.78", "In 7 (6 O) 3.97 0.01 0.11"]}, "initial-state_shifts_in_r²SCAN_of_the_cell's_101_O_other_than_a_hydroxyl's": {"mean_change_from_the_perfect_film_of_the_10_within_4_Å_eV": -0.07, "greatest_eV": {"here": 1.0, "at_the_same_sites_in_the_perfect_film": 1.01}, "number_over_+0.8_eV": {"here": 2, "at_the_same_sites_in_the_perfect_film": 2}}, "rough_addition_to_the_shifts_beside_the_defect_if_it_were_alone,_with_no_background_or_free_carriers,_as_a_point_charge_in_the_film's_calculated_static_permittivity_eV": -0.21, "mean_seconds_for_one_hole_on_16_vCPUs,_with_the_last_two_starting_from_r²SCAN's_orbitals": {"the start in PBEsol": 278, "r²SCAN": 409, "LAK": 459, "HSE06": 2878}, "run_times": ["r²SCAN ground state, with core levels and field gradients, in VASP, 2 runs (174 to 175 atoms): 661 to 768 s each on 16 vCPUs (Intel Xeon).", "single points with a core hole in r²SCAN, then LAK, then HSE06, in VASP, 3 runs (175 atoms): 3,616 to 4,709 s each on 16 vCPUs (AMD EPYC, Intel Xeon).", "LAK ground state, with core levels and field gradients, in VASP (175 atoms): 1,173 s on 16 vCPUs (AMD EPYC).", "HSE06 ground state, with core levels and field gradients, in VASP (175 atoms): 3,036 s on 16 vCPUs (Intel Xeon)."]}